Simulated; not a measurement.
{"formula": "TaCrAl", "space_group": "Amm2", "property": "relaxed structure and formation energy", "method": {"name": "r²SCAN", "program": "dft", "known_error": "On magnetic metals in our tests, it missed measured formation enthalpies by 0.08 eV per atom and volumes by 2% on average. Its competing phases and elements may have used one too. Put on one zero, their energies agreed within 0.13 meV per atom in nine of ten, but about one magnetic run in fifty ended in another state."}, "notes": ["A learned potential took the relaxation's first steps, and DFT finished it. No distortion of lower symmetry was looked for, except any that an order of spins or orbitals brings, so the crystal may be unstable against one.", "The values with spin–orbit coupling rest on a further run, with no atom moved and the spins started along c. All the others leave it out.", "The hull is built from a list of measured and predicted phases of these elements, in the same method. Most of those were relaxed by a learned potential and then loosely by DFT, which in a few left the potential's cell as it was.", "In our tests the cohesive energies of 22 transition metals missed by 0.4 eV per atom on average, and a compound carries its elements' errors in proportion.", "The states at the Fermi level are averaged over about 0.1 eV.", "A label such as Ta1 counts that element's sites, in the structure's order.", "The formation energy is relative to bcc Ta, antiferromagnetic bcc Cr and fcc Al.", "Our list of phases has no other structure of this formula, so none was compared.", "r²SCAN puts the magnetic metals Cr, Fe and Co too low in energy beside many of their compounds, so one that has been made can seem unstable, most of all where that element is among its competing phases. In our tests, the formation energies of CoSb, Co₂P, Zr₂Co, HfCo₂, FeGe, FeSi and Cr₃Si lay about 0.1 to 0.2 eV per atom above measured ones, but those of Pt's alloys with Cr or Fe (CrPt₃, FePt, FePt₃ and Fe₃Pt) lay about as far below.", "r²SCAN can give a metal moments that are too large, or that the real one lacks, and can choose the wrong order."], "structure": {"cell": {"a": 8.261, "b": 4.987, "c": 8.587}, "sites": [["Ta", "4c", 0.1817, 0, 0], ["Ta", "4c", 0.3045, 0, 0.3313], ["Cr", "2a", 0, 0, 0.4955], ["Cr", "2b", 0.5, 0, 0.8334], ["Cr", "4d", 0, 0.2345, 0.2592], ["Al", "4c", 0.2421, 0, 0.6712], ["Al", "4e", 0.5, 0.2447, 0.0788]], "relaxed_in": "r²SCAN", "before_relaxation": {"source": "a calculated one, made by putting other elements into a structure from the Materials Project or the Crystallography Open Database and relaxing it with the learned potential PET-OMat", "space_group": "Amm2", "cell": {"a": 8.268, "b": 4.98, "c": 8.606}, "sites": [["Ta", "4c", 0.1803, 0, 0], ["Ta", "4c", 0.3077, 0, 0.3319], ["Cr", "2a", 0, 0, 0.4984], ["Cr", "2b", 0.5, 0, 0.8347], ["Cr", "4d", 0, 0.2354, 0.2579], ["Al", "4c", 0.2432, 0, 0.6752], ["Al", "4e", 0.5, 0.2445, 0.0803]]}}, "values": {"formation_energy_eV_per_atom": -0.166, "energy_above_hull_meV_per_atom": 68, "cohesive_energy_eV_per_atom": 5.18, "band_gap_eV": 0.0, "states_at_fermi_level_per_eV_per_atom": 0.56, "unenhanced_sommerfeld_coefficient_mJ_per_K2_per_mol_of_atoms": 1.31, "density_g_per_cm3": 9.76, "volume_Å3_per_atom": 14.74, "magnetic_order": "antiferromagnetic", "kind_of_order_is_decided_in_this_method": true, "net_moment_μB_per_formula_unit": 0.0, "formation_energy_with_spin_orbit_eV_per_atom": -0.169, "band_gap_with_spin_orbit_eV": 0.0, "states_at_fermi_level_with_spin_orbit_per_eV_per_atom": 0.56, "dimensions_of_bonding": 3, "is_polar": true, "nearest_neighbours_Å": {"Cr–Cr": 2.34, "Cr–Al": 2.43, "Ta–Cr": 2.84, "Ta–Al": 2.87}, "neighbours": {"Ta1": "5 Al (1 at 2.87, 2 at 2.94 and 2 at 2.98 Å), 7 Cr at 2.88 to 2.99 Å and 4 Ta (1 at 3.00, 1 at 3.02 and 2 at 3.06 Å)", "Ta2": "5 Cr (2 at 2.84, 1 at 2.88 and 2 at 2.97 Å), 7 Al (2 at 2.89, 3 at 2.96 and 2 at 2.97 Å) and 4 Ta (1 at 3.02, 2 at 3.06 and 1 at 3.23 Å)", "Cr1 and Cr3": "4 Cr (2 at 2.34 and 2 at 2.62 to 2.65 Å), 2 Al at 2.51 Å and 6 Ta at 2.84 to 2.93 Å [icosahedron]", "Cr2": "6 Al (2 at 2.43, 2 at 2.53 and 2 at 2.55 Å) and 6 Ta (4 at 2.97 and 2 at 2.99 Å) [icosahedron]", "Al1": "4 Cr (3 at 2.51 and 1 at 2.55 Å), 2 Al at 2.61 Å and 6 Ta at 2.87 to 2.96 Å [icosahedron]", "Al2": "2 Cr at 2.43 and 2.53 Å, 4 Al (1 at 2.44, 1 at 2.55 and 2 at 2.61 Å) and 6 Ta (2 at 2.96, 2 at 2.97 and 2 at 2.98 Å) [icosahedron]"}, "lowest_mixture_of_other_formulas": [{"formula": "Ta2Al", "space_group": "P4_2/mnm", "share_of_atoms": 0.5, "formation_energy_eV_per_atom": -0.302, "structure_is_from": "the Materials Project"}, {"formula": "Cr4Al", "space_group": "I4/m", "share_of_atoms": 0.278, "formation_energy_eV_per_atom": -0.113, "structure_is_from": "Alexandria"}, {"formula": "CrAl", "space_group": "Pm-3m", "share_of_atoms": 0.222, "formation_energy_eV_per_atom": -0.232, "structure_is_by_analogy": true}], "energy_above_that_mixture_meV_per_atom": 68}, "run_times": {"relaxation_and_ground_state": ["The learned potential PET-OMat, first guess at the structure, which DFT may not use (12 atoms): 9 s on 4 vCPUs (Intel Xeon).", "r²SCAN single point (12 atoms, 48 k-points, spin-polarised): 2.5 min on 4 vCPUs (AMD EPYC).", "r²SCAN single point, 10 runs (spin-polarised, light settings): from 26 s (12 atoms, 256 k-points) to 4.7 min (24 atoms, 128 k-points) on 16 vCPUs (AMD EPYC), summing to 17 min.", "r²SCAN relaxation, 5 runs (spin-polarised): from 41 s (12 atoms, 256 k-points, 6 steps) to 84 s (24 atoms, 135 k-points, 7 steps) on 16 vCPUs (AMD EPYC), summing to 4.9 min.", "r²SCAN single point (12 atoms, 256 k-points, light settings): 22 s on 4 vCPUs (AMD EPYC).", "r²SCAN single point, 19 runs (spin-polarised): from 13 s (12 atoms, 256 k-points, light settings) to 77 s (24 atoms, 240 k-points) on 16 vCPUs, summing to 11 min.", "r²SCAN relaxation, with its SCF unconverged (12 atoms, 180 k-points, spin-polarised, 1 step): 3.4 min on 16 vCPUs (AMD EPYC).", "r²SCAN relaxation (12 atoms, 180 k-points, spin-polarised, 8 steps): 9.0 min on 16 vCPUs (AMD EPYC).", "r²SCAN single point with band energies (24 atoms, 240 k-points, bands at 203 k-points, spin-polarised): 2.8 min on 16 vCPUs (AMD EPYC).", "r²SCAN single point with density of states (24 atoms, 54 k-points, 432-point k-mesh for the density of states, spin-polarised): 67 s on 16 vCPUs (AMD EPYC).", "r²SCAN+SOC single point with density of states (24 atoms, 54 k-points, 432-point k-mesh for the density of states): 14 min on 16 vCPUs (AMD EPYC).", "Together these used 17 vCPU-hours."]}}